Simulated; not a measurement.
{"property": "adsorption energy", "adsorbate": "Zr(NEtMe)4", "adsorbate_name": "tetrakis(ethylmethylamido)zirconium", "adsorbate_formula": "C12H32N4Zr", "surface": "bare bixbyite Y₂O₃(111)", "series": ["Adsorption of compounds of Zr on bare bixbyite Y₂O₃(111), changing the ligands", "Adsorption of Zr(NEtMe)4 on bare oxides, changing the oxide", "Adsorption of Zr(NEtMe)4 on bixbyite Y₂O₃(111), changing how the surface is ended"], "definition": "The energy of the slab with one adsorbate, less those of the relaxed clean slab and the free adsorbate, so that a negative one means binding. It has no zero-point, thermal or spin–orbit term.", "method": "Plane-wave PAW DFT, with a dipole correction and Gaussian smearing of 0.01 eV, extrapolated to none. r²SCAN+rVV10 relaxed the slabs at a cutoff of 570 eV with the Γ point. rev-vdW-DF2, RPBE-D3, HSE06-D3 and ωB97M-V are self-consistent single points on those structures, at 510 eV (570 for ωB97M-V). D3 is the dftd3 library's, with zero damping for RPBE and Becke–Johnson damping for HSE06. The free adsorbate is in a box, at Γ, relaxed from a conformer that the learned potential OrbMol chose. The DFT code's cutoffs are the middle of a smooth edge, and its single points have its search for lower electronic states. The slab's runs have no spin, and that with the adsorbate was tested for a magnetic state.", "slab": "The slab was cut from the bulk crystal, with 3 trilayers, of which the lowest is held. Its back is bare and relaxed. Its cell has 72 O and 48 Y, and one adsorbate on one side, which is 0.52 per nm².", "search": "The learned potential PET-MAD with D3 and another learned potential proposed poses from 240 starts and 48 further moves. DFT took a few steps in 10 trials, and went on to relax 3. The search was for the whole molecule, and didn't look for its reactions, whose products may lie much lower. Starts were put in contact, so a barrier may lie between the gas and a structure here.", "known_errors": "Against 25 measured energies of small molecules on bare MgO, TiO₂ and ZnO, r²SCAN+rVV10 passed our check. It missed them by 0.12 eV on average (20% of their mean), always binding too strongly, and changes between like cases by 0.08 eV (23%). The other methods' errors in the energies were 9% in rev-vdW-DF2, 17% in RPBE-D3, 24% in HSE06-D3 and 19% in ωB97M-V. None of those adsorbates had Zr, so this case counts as unchecked. In 76 adsorptions of molecules on silicon and, less often, its oxide and nitride, mostly weak ones, the mean differences from our values corrected to CCSD(T) were 8% (0.05 eV) for r²SCAN+rVV10, 10% for rev-vdW-DF2, 12% for ωB97M-V, 15% for RPBE-D3 and 17% for HSE06-D3. In 70 random cases, two searches that were at least as thorough as this one differed by over 0.05 eV in five (by up to 1.2 eV, or about 50%), and in a sixth only one of them found a minimum with the molecule whole. So a lower structure is missed in a few per cent or more. In 25 cases, 1.3 to 2 times the area moved the energy by 0.02 eV on average (1%), and 0.19 at most. In 27 cases on nine crystalline faces, a slab half as thick again moved it by 0.01 eV on average (1%) and 0.08 at most, but on rutile TiO₂(110) the thickness moved it by up to 0.3 eV (12%).", "adsorption_energy_eV": {"r²SCAN+rVV10": -3.36, "rev-vdW-DF2": -2.83, "RPBE-D3": -2.93, "HSE06-D3": -3.72, "ωB97M-V": -3.58}, "agreement": "The 5 functionals agree on the sign. They span 0.89 eV, or 26% of r²SCAN+rVV10's value.", "log10_of_the_desorption_rate_per_s": {"about": "Only an estimate, which takes the binding energy for the barrier. Its prefactor of 1e16 per second is assumed, and could be off by two or three powers of ten. Each 0.1 eV of error in the energy is about another, and r²SCAN+rVV10 mostly binds too strongly, so the true rate is probably higher, and may lie outside the range. A reaction may come first.", "150 °C": {"r²SCAN+rVV10": -24, "range_over_the_functionals": [-28, -18]}, "300 °C": {"r²SCAN+rVV10": -14, "range_over_the_functionals": [-17, -9]}}, "in_r²SCAN+rVV10": {"geometry": {"about": "A bond here is a distance within 0.4 Å of the sum of two covalent radii, or 0.3 Å with H.", "binding": "Its Zr is bonded to 1 O of the surface; 2 of its N are each bonded to 1 Y of the surface.", "bonds_to_the_surface": {"adsorbate Zr (which had bonds to 4 N) to surface O (which had bonds to 3 Y)": {"ang": [2.16], "bond_index_ICOBI": [0.56]}, "adsorbate N (which had bonds to 2 C and 1 Zr) to surface Y (which had bonds to 5 O)": {"ang": [2.54, 2.58], "bond_index_ICOBI": [0.3, 0.26]}}, "height_of_its_lowest_N_over_the_outermost_O_ang": 1.32, "its_most_changed_bonds_free_and_adsorbed_ang": {"Zr–N": [[2.072, 2.269], [2.063, 2.2], [2.054, 2.119], [2.076, 2.048]], "C–N": [[1.45, 1.473], [1.446, 1.458], [1.449, 1.46], [1.449, 1.441]], "C–H": [[1.101, 1.118], [1.101, 1.089], [1.091, 1.102], [1.102, 1.112]]}, "largest_move_in_the_slab_but_for_H_ang": {"O": 0.31}, "shortest_distance_to_its_periodic_images_ang": 6.13}, "parts_of_the_energy_eV": {"straining_the_slab": 0.5, "straining_the_adsorbate": 1.39, "between_its_periodic_images_without_the_slab": -0.01, "joining_the_two_in_those_shapes": -5.24}, "rVV10's_term_within_the_whole_eV": -1.1, "bader_charges_e": {"net_on_the_adsorbate's_atoms": -0.14, "at_its_closest_bonds_before_and_after": {"adsorbate Zr (which had bonds to 4 N)": [2.37, 2.44], "surface O (which had bonds to 3 Y)": [-1.46, -1.45], "adsorbate N (which had bonds to 2 C and 1 Zr)": [-1.26, -1.25], "surface Y (which had bonds to 5 O)": [2.17, 2.19]}}, "dipole_of_the_free_adsorbate_debye": 0.41, "shift_of_the_vacuum_level_on_adsorption_eV": -0.2, "other_relaxed_structures": [{"binding": "Its Zr is bonded to 1 O of the surface; 2 of its N are each bonded to 1 Y of the surface; 1 of its H is bonded to 1 Y of the surface.", "closest_bonds": ["adsorbate Zr (which had bonds to 4 N) to surface O (which had bonds to 3 Y), 2.15 Å", "adsorbate N (which had bonds to 2 C and 1 Zr) to surface Y (which had bonds to 5 O), 2.53 Å"], "energy_from_the_same_zero_eV": -3.26}, {"binding": "Its Zr is bonded to 1 O of the surface; 2 of its N are each bonded to 1 Y of the surface; 1 of its H is bonded to 1 Y of the surface; 1 of its C is bonded to 1 Y of the surface.", "closest_bonds": ["adsorbate Zr (which had bonds to 4 N) to surface O (which had bonds to 3 Y), 2.15 Å", "adsorbate N (which had bonds to 2 C and 1 Zr) to surface Y (which had bonds to 5 O), 2.52 Å"], "energy_from_the_same_zero_eV": -3.03}], "structure": {"about": "In Å, from the slab's nearest atom, with z along the outward normal.", "cell_ang": [[14.966, 0.0, 0.0], [-7.483, 12.961, 0.0], [0.0, 0.0, 32.0]], "adsorbate": ["Zr 0.07 0.62 2.06", "C -3.03 2.43 3.59", "C -2.85 1.94 2.16", "N -1.50 2.08 1.58", "C -1.15 3.49 1.48", "H -2.30 1.96 4.25", "H -2.93 3.51 3.68", "H -4.04 2.18 3.94", "H -3.58 2.49 1.52", "H -3.14 0.89 2.09", "H -0.08 3.60 1.29", "H -1.69 3.99 0.65", "H -1.38 4.07 2.37", "C 0.64 0.12 5.97", "C 1.29 0.66 4.70", "N 0.45 1.57 3.92", "C 0.30 2.84 4.59", "H -0.28 -0.41 5.72", "H 0.40 0.92 6.67", "H 1.31 -0.58 6.48", "H 2.24 1.16 4.97", "H 1.57 -0.20 4.08", "H -0.26 2.76 5.53", "H -0.23 3.55 3.96", "H 1.28 3.28 4.85", "C -3.03 -1.83 2.81", "C -1.86 -1.20 3.57", "N -0.62 -1.15 2.81", "C 0.04 -2.44 2.74", "H -2.77 -2.83 2.47", "H -3.29 -1.21 1.95", "H -3.91 -1.91 3.46", "H -2.14 -0.18 3.87", "H -1.70 -1.76 4.51", "H 0.28 -2.81 3.75", "H 0.97 -2.39 2.17", "H -0.58 -3.20 2.24", "C 2.55 3.43 1.81", "C 3.08 2.02 2.02", "N 2.23 0.98 1.47", "C 2.97 -0.27 1.59", "H 3.32 4.17 2.07", "H 1.68 3.63 2.44", "H 2.26 3.59 0.76", "H 3.26 1.87 3.10", "H 4.08 1.96 1.54", "H 3.30 -0.48 2.62", "H 3.91 -0.24 0.98", "H 2.38 -1.14 1.25"], "nearest_atoms_of_the_slab": ["O 0.00 0.00 0.00", "O 2.01 -3.13 0.14", "Y 1.77 1.11 -1.04", "Y -1.78 1.22 -0.84", "O -3.56 -0.02 -0.33", "O -1.57 -2.87 -0.20", "O -1.96 5.31 -1.66", "Y 0.14 4.85 -1.10", "Y 3.88 -2.35 -0.75", "Y -3.94 4.71 -0.74", "O 0.09 2.61 -1.26", "O 2.32 5.53 -1.24", "Y 4.20 4.32 -1.11", "Y -3.60 -2.22 -0.67", "O 3.72 2.12 -1.29", "O -5.70 3.47 -0.18", "O 2.31 -0.95 -1.63", "O 5.40 -0.83 -1.51", "Y -5.27 1.40 -0.67", "O -3.37 2.62 -1.49", "O 6.02 3.40 -0.30", "Y 5.87 1.32 -0.89", "Y 0.38 -2.12 -0.93", "O -3.68 6.69 0.15", "O 0.03 6.90 -0.31", "Y -1.39 -5.02 -0.76", "O -5.67 -2.99 -0.30", "O 5.81 -3.27 -0.16"]}}, "orbital_levels_from_the_vacuum_eV": {"about": "A thin slab's edges differ from a thick crystal's, and may be those of either face. An empty level within 1.2 eV of the vacuum is left out.", "r²SCAN+rVV10": {"clean_slab_over_the_whole_zone": {"highest_filled": -5.7, "lowest_empty": -2.19}, "free_adsorbate": {"highest_filled": -4.65}, "with_the_adsorbate_on_the_mesh": {"highest_filled": -4.53, "lowest_empty": -1.94, "shares_of_those_on_the_adsorbate": [0.99, 0.04]}}, "HSE06": {"clean_slab_over_the_whole_zone": {"highest_filled": -6.37, "lowest_empty": -1.99}, "free_adsorbate": {"highest_filled": -5.28}, "with_the_adsorbate_on_the_mesh": {"highest_filled": -5.1, "lowest_empty": -1.77, "shares_of_those_on_the_adsorbate": [0.99, 0.02]}}}, "runs_below": "They are those on the slab with its adsorbate, and any that ran out of memory. The references' had like inputs, and are left out with their warnings. The first steps were stopped after six on purpose, which the DFT code can call a failure.", "run_times": ["relaxations with a learned potential, and not DFT (169 atoms): 64 s on one shared H100.", "search for poses with the learned potential PET-MAD-S 1.6.0 and D3 (169 atoms): 2,873 s on 16 vCPUs (AMD EPYC).", "r²SCAN+rVV10 first steps from several poses in the DFT code, 3 runs (169 atoms): 521 to 968 s each on 8 vCPUs (AMD EPYC).", "r²SCAN+rVV10 relaxation, 3 runs (169 atoms): 270 to 578 s each on 8 vCPUs (AMD EPYC).", "r²SCAN+rVV10 single point, 3 runs (169 atoms): 268 to 625 s each on 16 vCPUs (AMD EPYC, Intel Xeon).", "rev-vdW-DF2 and RPBE single points (169 atoms): 132 s on 8 vCPUs (Intel Xeon).", "HSE06 single point (169 atoms): 861 s on 8 vCPUs (AMD EPYC).", "run in the DFT code that needed more memory: 371 s on 8 vCPUs (AMD EPYC).", "ωB97M-V single point (169 atoms): 1,726 s on 16 vCPUs (AMD EPYC)."]}